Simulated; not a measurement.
{"formula": "Cs3Rb3MgF8", "space_group": "R-3m", "property": "spin–orbit splittings at the band edges", "method": {"name": "r²SCAN with spin–orbit coupling", "program": "dft", "known_error": "In our tests on 11 semiconductors with no atom heavier than tellurium, r²SCAN's split-off energies were typically 5% under the measured ones (in Carrier and Wei, arXiv:cond-mat/0403409), while its gaps are usually too narrow, and its spin splittings have had only one test against measurement (Sakano et al., arXiv:1205.3005)."}, "notes": ["The bands, and so the gap, were made self-consistent with spin–orbit coupling, with no atom moved.", "The crystal has an inversion, which with time reversal keeps every level twofold, so no band's spins are split.", "The remaining notes are on the crystal's structure and ground state.", "The gap of a halide in r²SCAN is typically 25 to 35% too narrow, by our tests."], "structure": {"cell": {"a": 7.857, "c": 19.992}, "sites": [["Cs", "9d", 0.5, 0, 0.5], ["Rb", "9e", 0.5, 0, 0], ["Mg", "3a", 0, 0, 0], ["F", "6c", 0, 0, 0.2568], ["F", "18h", 0.1244, 0.8756, 0.0586]], "relaxed_in": "r²SCAN", "starting_structure": "a calculated one from the Alexandria database"}, "values": {"r²SCAN_gap_without_the_coupling_eV": 5.21, "r²SCAN_gap_with_the_coupling_eV": 5.2, "valence_top_at": "Γ", "conduction_bottom_at": "Γ", "valence_spin_splitting_meV": 0, "valence_spin_splitting_coefficient_α_eV_Å": 0, "conduction_spin_splitting_meV": 0, "conduction_spin_splitting_coefficient_α_eV_Å": 0}, "ground_state": {"method": "r²SCAN", "program": "dft", "energy_above_hull_meV_per_atom": 59, "magnetic_order": "none"}, "notes_on_the_results": {"notes": ["Without the coupling, neither edge is a threefold level that lies clear of the other bands, so no split-off energy is given."]}, "run_times": {"this_property": ["r²SCAN+SOC single point with band energies (15 atoms, 3×3×3 k-mesh, with a search for the band edges over many further k-points): 13 s on 16 vCPUs (Intel Xeon)."]}}